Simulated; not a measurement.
{"what": "The least recoil energy that knocks AlF off a surface, as in sputtering and in the ion step of plasma atomic layer etching", "surface": "fluorinated α-Al₂O₃(0001), with 15.3 bridging F per nm², then modified (O replaced by 2 F: 4 in the cell, or 2.9 per nm²)", "kick": "It's given to the group AlF, led by its Al, along the outward normal. All its atoms get the same velocity, whereas a real collision usually hits one. Of a recoil of the Al alone, only 59% would be the motion of the group as a whole, so its threshold could be quite different.", "series": "Other records change the material, its ending, the modifier, its coverage, the kicked atoms or the angle.", "method": "Born–Oppenheimer molecular dynamics in plane-wave PAW DFT, with r²SCAN in VASP, a cutoff of 400 eV and no dipole correction. It has Γ alone, Gaussian smearing of 0.08 eV, whose free energy it follows, and the PAW files Al, F and O.", "search": "The kicked atoms are given one common velocity, and the rest start still, at 0 K. Velocity Verlet moves them on VASP's forces, with no thermostat and a time step that keeps each move under about 0.1 Å. As bonds stretch, the electrons are solved again from spin-polarised starts, and a lower state is taken. A trial near the threshold then goes back to about where that state became the lower. The energy that it still gains is added to the outward motion of the kicked atoms and their ligands. A trial ends once the leading atom has turned back, or has come clear, with whatever it carries, by 2.5 Å more than the covalent radii's sum and at least 4 Å, or by 0.8 Å less once it's over the whole slab and pulled by under 0.2 eV/Å. One that does neither in 1.6 ps or 700 steps, or that nears the slab's next image, counts as not leaving. One that is clear counts as leaving if it has energy to spare. That is its kinetic energy along the normal, less the binding that remains and the numerical drift of the total energy, of which a hot molecule, or one with atoms that weren't kicked, is charged only its rise's share. The binding comes from the slab and the fragment calculated apart, each neutral and as it stands. Kicks are tried until one that takes it off and one that doesn't lie within 6%. That assumes that a stronger kick never does less, which can fail where the atom runs into others or can take them with it. Where that seemed likely, a weaker kick was tried too.", "limits": "This is one site and one direction, and counts only the first flight. What leaves is taken to be neutral, and the electrons stay in their lowest state that was found. Their total spin is free to change, which a real flight may be too quick for, and would then cost more. There are no vibrations, which would spread the threshold, and no spin–orbit coupling, which would lower it for a heavy open-shell atom. It isn't the ion energy at which sputtering begins, since an ion passes on only part of its energy, and that has to be turned outwards.", "check_against_measurements": "Three thresholds in r²SCAN were checked against electron-beam damage. A threshold's largest part is the energy to free an atom, which was checked by 24 elements' cohesive energies, without zero-point or spin–orbit terms. In r²SCAN those are a mean of 0.36 eV (6%) off, and the differences between elements 0.51 eV (25%), of which 94% have the right sign. The three thresholds meet the marks that were set beforehand, and those differences miss theirs, of 20%. Neither check has a surface of this sort, so it's unchecked.", "slab": "Al₄₂F₅₀O₃₈, over 137 Å². The slab was cut from the bulk crystal, with 4 Al–O₃–Al layers, of which the lowest is held. Each outer Al and its three O were replaced by three F. Its back has the same ending, which is held too. The modified layer is the lowest, in r²SCAN+rVV10 in our DFT code, of those that learned potentials proposed after 7,676 trial structures. A plasma leaves a layer that is less ordered, and often thicker. Its lattice is r²SCAN+rVV10's, from our DFT code. Its free atoms were relaxed in r²SCAN in VASP, to a largest force of 0.02 eV/Å.", "threshold_in_r²SCAN": {"eV": 6.66, "between_eV": [6.555, 6.767], "found": "as the middle of those two kicks, to within 1.6%", "the_Al_leaves_just_above_it_as": "AlF₃"}, "the_kicked_atoms": {"about": "In r²SCAN, before the kick. Bonds are judged by distance, up to 1.25 times the covalent radii's sum, but none is counted between a compound's cations, and only one for an H on a non-metal. Bader's charges scatter by about 0.1 e between like atoms.", "kicked_mass_Da": 46.0, "depth_of_the_Al_under_the_highest_atom_Å": 1.35, "bonds_to_the_rest_Å": {"Al–F": [1.82, 1.82, 1.87, 1.92, 1.93]}, "bonds_within_the_group_Å": {"Al–F": [1.65]}, "Bader_charges_e": {"the_kicked_Al": 2.55, "the_whole_group": 1.71, "mean_of_the_atoms_that_hold_it": {"F": -0.86}}, "the_slab's_gap_on_these_k_points_eV": 7.01}, "frozen_removal_energy": {"about": "The energy to take the kicked atoms far away with every atom frozen, theirs and the slab's, as single points on the r²SCAN structure. The slab and the free atoms are each neutral, and each the lowest that a few starting spins led to. The other methods start from r²SCAN's electronic states, and only rVV10 has long-range dispersion. Nothing relaxes, so it's more than a desorption energy.", "eV": {"r²SCAN": 13.89, "r²SCAN+rVV10": 14.05, "PBEsol": 13.13, "RPBE": 11.79, "HSE06": 13.99}, "the_methods": "agree that it costs energy", "spread_eV": 2.25, "spread_%_of_r²SCAN's": 16.2, "moments_in_r²SCAN_μB": {"free AlF": 0, "the slab that is left": 2.0}}, "trials_in_r²SCAN": [{"kick_eV": 6.349, "outcome": "the Al turned back", "after_fs": 271, "steps_calculated": 96, "highest_rise_of_the_group's_centre_Å": 3.06, "drift_of_the_total_energy_%_of_the_kick": 4.7}, {"kick_eV": 6.555, "outcome": "the Al turned back", "after_fs": 255, "steps_calculated": 91, "highest_rise_of_the_group's_centre_Å": 3.39, "drift_of_the_total_energy_%_of_the_kick": 4.5}, {"kick_eV": 6.767, "outcome": "AlF₃ leaves", "after_fs": 239, "steps_calculated": 86, "highest_rise_of_the_group's_centre_Å": 4.12, "binding_that_remains_eV": 0.17, "spare_eV": 0.07, "drift_of_the_total_energy_%_of_the_kick": 4.2}, {"kick_eV": 7.212, "outcome": "AlF₃ leaves", "after_fs": 194, "steps_calculated": 72, "highest_rise_of_the_group's_centre_Å": 4.36, "binding_that_remains_eV": 0.05, "spare_eV": 0.81, "drift_of_the_total_energy_%_of_the_kick": 3.5}, {"kick_eV": 12.02, "outcome": "AlF₃ leaves", "after_fs": 98, "steps_calculated": 57, "highest_rise_of_the_group's_centre_Å": 3.68, "kinetic_energy_along_the_normal_eV": 4.43, "binding_that_remains_eV": 0.04, "spare_eV": 4.24, "drift_of_the_total_energy_%_of_the_kick": 1.7}, {"kick_eV": 19.75, "outcome": "AlF₃ leaves", "after_fs": 81, "steps_calculated": 65, "highest_rise_of_the_group's_centre_Å": 4.21, "kinetic_energy_along_the_normal_eV": 8.25, "binding_that_remains_eV": -0.03, "spare_eV": 8.1, "drift_of_the_total_energy_%_of_the_kick": 1.3}], "the_slowest_flight_that_left": {"about": "In r²SCAN, after the kick of 6.767 eV. The rise, the kinetic energy and the pull are along the normal, for the centre of mass of the kicked atoms with any ligands that hung on them, less any that have broken away. Their moment is that within the PAW spheres, which hold only part of it.", "columns": ["fs", "rise_Å", "kinetic_energy_eV", "the_cell's_potential_energy_eV", "pull_back_eV_per_Å", "moment_μB"], "rows": [[9.86, 0.51, 5.62, 1.09, 3.65, 0.0], [23.16, 1.08, 3.16, 2.77, 4.78, 0.0], [38.45, 1.52, 1.18, 3.18, 3.26, 0.0], [65.38, 2.05, 0.73, 3.46, 1.74, 0.0], [101.28, 2.52, 0.46, 4.14, -1.92, 0.0], [128.28, 3.0, 0.7, 4.28, 1.97, 0.0], [164.28, 3.53, 0.67, 4.26, 2.13, 0.0], [221.28, 4.0, 0.1, 4.68, 0.23, 0.0]], "hardest_pull_eV_per_Å": 4.83, "at_a_rise_of_Å": 1.15, "as_AlF₃_comes_clear": {"angle_from_the_normal_deg": 34, "kinetic_energy_of_its_sideways_motion_eV": 0.19, "kinetic_energy_of_its_rotation_and_vibration_eV": 0.89, "kinetic_energy_of_the_slab_eV": 1.31, "largest_move_of_an_atom_of_the_slab_Å": 2.44}}, "tests_of_the_method": {"The frozen removal energy in r²SCAN on a shifted 2×2 mesh": {"eV": 13.89, "difference_eV": 0.0, "difference_%": 0.0}, "The whole search in PBEsol, on the slab relaxed in it at the same lattice": {"eV": 6.36, "difference_eV": -0.3, "difference_%": -4.5, "between_eV": [6.209, 6.511]}, "The whole search in RPBE, on the slab relaxed in it at the same lattice": {"eV": 5.72, "difference_eV": -0.94, "difference_%": -14.1, "between_eV": [5.692, 5.876]}}, "structure": {"about": "In Å, with atoms counted from 0.", "cell": [[12.576, 0.0, 0.0], [-6.288, 10.891, 0.0], [0.0, 0.0, 23.0]], "symbols": ["F", "F", "F", "F", "F", "F", "F", "F", "F", "F", "F", "F", "F", "F", "F", "F", "F", "F", "F", "F", "F", "Al", "Al", "Al", "Al", "Al", "Al", "Al", "Al", "Al", "Al", "Al", "Al", "Al", "Al", "O", "O", "O", "O", "O", "O", "O", "O", "O", "O", "O", "O", "O", "O", "O", "O", "O", "O", "O", "O", "O", "Al", "Al", "Al", "Al", "Al", "Al", "Al", "Al", "Al", "Al", "Al", "Al", "Al", "Al", "O", "O", "O", "O", "O", "O", "O", "O", "O", "O", "O", "O", "O", "O", "O", "Al", "Al", "Al", "Al", "Al", "Al", "Al", "Al", "Al", "Al", "Al", "Al", "Al", "Al", "F", "F", "F", "F", "F", "F", "F", "F", "F", "F", "F", "F", "F", "F", "F", "F", "F", "F", "F", "F", "O", "F", "F", "O", "F", "F", "F", "F", "F", "F", "F"], "positions": [[10.91, 0.64, 2.0], [2.077, 10.684, 2.0], [-0.618, 2.905, 2.0], [9.472, 2.679, 2.0], [0.489, 5.791, 2.0], [-2.563, 5.307, 2.0], [4.082, 8.903, 2.0], [4.981, 4.235, 2.0], [-1.516, 7.573, 2.0], [-4.002, 7.347, 2.0], [5.521, 6.863, 2.0], [2.975, 6.017, 2.0], [6.568, 9.129, 2.0], [-0.409, 10.459, 2.0], [1.928, 3.751, 2.0], [-3.462, 9.975, 2.0], [7.466, 4.461, 2.0], [6.419, 2.195, 2.001], [1.03, 8.419, 2.001], [3.873, 1.349, 2.001], [1.388, 1.123, 2.001], [3.594, 10.373, 2.824], [4.492, 5.705, 2.824], [0.001, 7.261, 2.824], [-4.49, 8.817, 2.824], [8.984, 4.149, 2.824], [5.391, 1.038, 2.824], [0.899, 2.593, 2.824], [10.788, 2.08, 3.151], [-2.684, 6.735, 3.168], [5.389, 8.304, 3.15], [1.794, 5.181, 3.151], [0.892, 9.854, 3.153], [2.696, 0.521, 3.151], [6.286, 3.632, 3.132], [4.219, 7.144, 4.076], [2.3, 2.109, 4.069], [7.859, 3.196, 4.067], [6.975, 7.852, 4.073], [9.608, 0.922, 4.066], [4.309, 0.09, 4.083], [-0.199, 1.614, 4.03], [-4.789, 10.261, 4.028], [-1.101, 6.279, 4.109], [2.479, 9.414, 4.074], [0.648, 4.046, 4.071], [-0.286, 8.733, 4.069], [5.107, 2.503, 4.059], [10.361, 3.681, 4.065], [4.975, 9.886, 4.068], [5.872, 5.206, 4.064], [6.786, 0.584, 4.065], [-3.117, 8.313, 4.075], [1.388, 6.78, 4.09], [8.687, 5.603, 4.09], [3.382, 4.752, 4.075], [8.106, 1.554, 4.887], [-0.848, 4.605, 4.985], [2.703, 7.79, 4.895], [3.578, 3.128, 4.899], [-1.863, 9.34, 4.939], [-0.008, 0.01, 4.883], [7.13, 6.212, 4.864], [8.949, 4.127, 5.373], [0.026, 7.239, 5.413], [5.405, 1.148, 5.367], [0.921, 2.55, 5.432], [4.482, 5.707, 5.447], [3.605, 10.373, 5.435], [-4.49, 8.902, 5.383], [1.144, 0.925, 6.232], [6.567, 9.44, 6.225], [2.953, 6.326, 6.261], [9.195, 2.523, 6.208], [5.835, 6.694, 6.241], [11.201, 0.483, 6.233], [3.911, 1.656, 6.252], [3.807, 8.73, 6.251], [1.294, 8.274, 6.277], [6.711, 2.067, 6.248], [2.209, 3.58, 6.257], [8.366, 0.108, 6.264], [-3.187, 9.826, 6.133], [4.714, 4.078, 6.259], [7.53, 4.837, 6.294], [10.844, 2.148, 7.098], [1.756, 5.154, 7.182], [-2.552, 6.797, 9.726], [2.804, 0.376, 7.172], [5.419, 8.299, 7.157], [0.931, 9.842, 7.238], [6.292, 3.651, 7.198], [3.59, 3.069, 7.501], [-0.983, 5.08, 8.049], [2.715, 7.757, 7.497], [-1.617, 9.457, 9.469], [8.127, 1.58, 7.479], [0.035, 0.027, 7.477], [7.301, 6.211, 7.57], [3.071, 4.539, 8.326], [-1.971, 3.635, 8.135], [0.584, 4.401, 8.403], [-3.057, 8.48, 9.079], [2.61, 1.871, 8.306], [1.677, 6.615, 8.342], [-4.746, 10.544, 8.304], [9.657, 1.319, 8.287], [4.248, 7.46, 8.308], [5.29, 9.743, 8.298], [-0.301, 9.114, 8.313], [7.092, 0.42, 8.32], [-2.193, 10.746, 8.334], [-0.462, 1.518, 8.281], [2.226, 9.221, 8.356], [6.764, 7.719, 8.268], [5.123, 2.818, 8.332], [7.618, 3.043, 8.313], [6.191, 5.087, 8.337], [-1.62, 6.696, 8.044], [0.121, 5.66, 6.371], [-3.879, 6.009, 8.587], [-1.394, 8.025, 6.093], [11.982, 3.168, 6.138], [-1.319, 10.466, 10.732], [-1.205, 7.878, 10.288], [-1.506, 5.303, 9.793], [-0.547, 10.421, 6.184], [8.247, 7.244, 6.221], [10.254, 5.077, 6.152], [-3.499, 6.668, 11.074]], "held_atoms": [0, 1, 2, 3, 4, 5, 6, 7, 8, 9, 10, 11, 12, 13, 14, 15, 16, 17, 18, 19, 20, 21, 22, 23, 24, 25, 26, 27], "kicked_atoms": [87, 129], "direction_of_the_kick": [0, 0, 1], "moves_of_over_0.2_Å_by_the_end_of_the_trial_at_6.767_eV": {"Al 87": [1.45, 0.23, 4.16], "Al 93": [0.06, -0.3, -0.38], "Al 95": [0.54, 0.5, 0.33], "F 101": [0.04, -0.18, -0.07], "F 102": [1.62, 0.28, 1.8], "F 111": [-0.01, -0.1, 0.31], "F 118": [0.64, -0.48, 0.54], "F 120": [0.1, 0.09, -0.23], "F 123": [1.03, 0.69, -0.19], "F 124": [1.54, -1.52, 3.06], "F 125": [-1.17, 1.44, 3.67], "F 129": [2.47, 1.34, 4.04]}}, "run_times": ["r²SCAN relaxation in VASP (130 atoms): 623 s on 32 vCPUs (AMD EPYC).", "single point in VASP (r²SCAN), 8 runs (126 to 130 atoms): 120 to 2,113 s each on 32 vCPUs (AMD EPYC, Intel Xeon).", "single points of a free atom or molecule in VASP, in several spin states (r²SCAN), 5 runs (2 to 4 atoms): 41 to 96 s each on 16 vCPUs (AMD EPYC, Intel Xeon).", "a leg of a r²SCAN trajectory in VASP, 10 runs (130 atoms): 1,212 to 4,747 s each on 32 vCPUs (AMD EPYC, Intel Xeon).", "PBEsol relaxation in VASP (130 atoms): 368 s on 32 vCPUs (AMD EPYC).", "a leg of a PBEsol trajectory in VASP, 4 runs (130 atoms): 1,408 to 4,525 s each on 32 vCPUs (AMD EPYC, Intel Xeon).", "single point in VASP (PBEsol), 2 runs (126 atoms): 116 to 172 s each on 32 vCPUs (AMD EPYC).", "single points of a free atom or molecule in VASP, in several spin states (PBEsol), 2 runs (4 atoms): 29 to 49 s each on 16 vCPUs (AMD EPYC).", "RPBE relaxation in VASP (130 atoms): 454 s on 32 vCPUs (AMD EPYC).", "a leg of a RPBE trajectory in VASP, 7 runs (130 atoms): 2,131 to 5,052 s each on 32 vCPUs (AMD EPYC, Intel Xeon).", "single point in VASP (RPBE), 4 runs (126 atoms): 147 to 218 s each on 32 vCPUs (AMD EPYC).", "single points of a free atom or molecule in VASP, in several spin states (RPBE), 4 runs (4 atoms): 28 to 40 s each on 16 vCPUs (AMD EPYC).", "single points in VASP (r²SCAN, r²SCAN+rVV10, PBEsol, RPBE), 2 runs (128 to 130 atoms): 197 to 732 s each on 32 vCPUs (AMD EPYC, Intel Xeon).", "single points of a free atom or molecule in VASP, in several spin states (r²SCAN, r²SCAN+rVV10, PBEsol, RPBE) (2 atoms): 59 s on 16 vCPUs (AMD EPYC).", "r²SCAN single point in VASP, with Bader's charges by critic2 (130 atoms): 245 s on 32 vCPUs (AMD EPYC).", "single points in VASP (r²SCAN, HSE06), 2 runs (128 to 130 atoms): 983 to 1,636 s each on 32 vCPUs (AMD EPYC).", "single points of a free atom or molecule in VASP, in several spin states (r²SCAN, HSE06) (2 atoms): 66 s on 16 vCPUs (AMD EPYC)."]}